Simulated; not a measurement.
{"formula": "CaAgBiSe3", "space_group": "P2_1/m", "property": "effective masses", "method": {"name": "r²SCAN+rVV10 without spin–orbit coupling or phonons, as the bare bands' conductivity masses, averaged over each edge's carriers at 300 K", "program": "The DFT code and BoltzTraP2 26.3.1"}, "notes": ["A carrier's mass is the harmonic mean over directions.", "The distance to the next band is the least at one k-point, among the states within 0.1 eV of the edge.", "Spin–orbit coupling on its heavy atoms can change the masses markedly.", "Values are capped at 50 mₑ. A heavier mass is only rough, and the interpolation's noise can make it far too light.", "Coordinates of k are in the reciprocal axes of the conventional cell.", "The remaining notes are on the crystal's structure and ground state.", "r²SCAN+rVV10 puts Cu's and Ag's filled d levels too high, so such a compound's gap is typically 0.6 to 1.1 eV too narrow, and can close.", "With spin–orbit coupling a gap in r²SCAN+rVV10 is usually too narrow, so it needn't be nearer the real one than the gap without."], "caution": "Some of these results are doubtful; see the notes after them.", "values": {"electron_mass_mₑ": 0.31, "electron_masses_by_direction_mₑ": {"along b": 0.15, "at 3° from a": 0.38, "at 3° from the normal to the ab plane": 4.2}, "electron_density_of_states_mass_mₑ": 0.69, "effective_density_of_conduction_states_at_300_K_per_cm3": 1.4e+19, "conduction_bottom_at": "zone-boundary point k = (0.5, 0, −0.5)", "distance_to_the_next_conduction_band_eV": 0.38, "hole_mass_mₑ": 1.1, "hole_masses_by_direction_mₑ": {"along b": 0.39, "along a": 4.2, "normal to the ab plane": "over 50"}, "hole_density_of_states_mass_mₑ": 3.0, "effective_density_of_valence_states_at_300_K_per_cm3": 1.3e+20, "valence_top_at": "Γ", "distance_to_the_next_valence_band_eV": 0.19}, "structure": {"cell": {"a": 8.362, "b": 4.109, "c": 9.124, "beta": 102.5}, "sites": [["Ag", "2e", 0.0887, 0.25, 0.0831], ["Ca", "2e", 0.1868, 0.25, 0.7437], ["Bi", "2e", 0.6737, 0.25, 0.6652], ["Se", "2e", 0.0888, 0.25, 0.3798], ["Se", "2e", 0.5811, 0.25, 0.3421], ["Se", "2e", 0.7416, 0.25, 0.0039]], "relaxed_in": "r²SCAN+rVV10", "starting_structure": "a calculated one from the Alexandria database"}, "ground_state": {"method": "r²SCAN+rVV10", "program": "dft", "energy_above_hull_meV_per_atom": 80, "magnetic_order": "none"}, "notes_on_the_results": {"notes": ["Holes, whose edge lies at Γ: 0.39 mₑ along b, 4.25 along a and 94 normal to the ab plane, with a harmonic mean of 1.06. Their density-of-states mass, with all bands and valleys, is 3.04 mₑ. At the edge's own wavevector, the next band lies 0.37 eV lower. Among the states within 0.1 eV of the edge, that vertical distance falls to about 0.19 eV.", "With spin–orbit coupling the valence top is at the zone-boundary point k = (0, 0, 0.5), so the holes' masses may differ from these."], "on_the_method": {"known_error": "Spin–orbit coupling takes much of this crystal's gap, so these masses can be far off, which our tests don't cover."}}, "run_times": {"this_property": ["r²SCAN+rVV10 single point with band energies, 6 runs (12 atoms, 36 k-points): from 12 s (bands at 56 k-points) to 24 s (bands at 320 k-points) on 16 vCPUs (AMD EPYC), summing to 1.9 min.", "r²SCAN+rVV10 single point with band energies (12 atoms, 36 k-points, bands at 2 k-points): 11 s on 4 vCPUs (AMD EPYC).", "BoltzTraP2, band interpolation and Boltzmann transport (12 atoms, 5 bands, 727 irreducible k-points): 28 s on 4 vCPUs (AMD EPYC).", "Together these used 32 vCPU-minutes."]}}